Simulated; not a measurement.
{"formula": "CaY3Se4", "space_group": "I4/mmm", "property": "electric field gradients and quadrupole couplings", "method": {"name": "r²SCAN", "program": "dft", "known_error": "In our tests on 74 crystals, 83 quadrupole couplings of various elements lay typically 10% from the measured ones, and within 25% four times in five, though small ones can be far off."}, "notes": ["The gradients are for atoms at rest. Vzz is the tensor's principal value of largest size. A coupling is the size of eQVzz/h, for the isotope's tabulated quadrupole moment Q (Stone, IAEA, INDC(NDS)-0833, 2021). A site's number counts its element's sites in the structure's order."], "caution": "Some of these results are doubtful; see the notes after them.", "structure": {"cell": {"a": 5.785, "c": 11.58}, "sites": [["Ca", "2a", 0, 0, 0], ["Y", "2b", 0, 0, 0.5], ["Y", "4d", 0, 0.5, 0.25], ["Se", "4c", 0, 0.5, 0], ["Se", "4e", 0, 0, 0.2488]], "relaxed_in": "r²SCAN", "starting_structure": "a calculated one from the Alexandria database"}, "values": {"sites": {"Ca": {"Vzz_1e21_V_per_m2": 0.21, "asymmetry": 0.0, "Vzz_axis": "along c (towards a neighbouring Se)", "isotope": "43Ca", "quadrupole_coupling_size_MHz": 0.21, "highest_NQR_line_MHz": 0.045}, "Y1": {"Vzz_1e21_V_per_m2": -0.86, "asymmetry": 0.0}, "Y2": {"Vzz_1e21_V_per_m2": 0.09, "asymmetry": 0.0}, "Se1": {"Vzz_1e21_V_per_m2": -3.56, "asymmetry": 0.15}, "Se2": {"Vzz_1e21_V_per_m2": -1.11, "asymmetry": 0.0}}}, "ground_state": {"method": "r²SCAN", "program": "dft", "energy_above_hull_meV_per_atom": 14, "magnetic_order": "none"}, "notes_on_the_results": {"notes": ["At Y1, Y2, Se1 and Se2, a coarser mesh of k-points may change the gradient by up to a quarter, or by 0.04 × 10²¹ V/m² where it is small."]}, "run_times": {"this_property": ["r²SCAN single point with electric field gradients (8 atoms, 2,025 k-points): 12 s on 16 vCPUs (AMD EPYC).", "r²SCAN single point with electric field gradients (8 atoms, 972 k-points): 22 s on 4 vCPUs (AMD EPYC).", "Together these used 4.7 vCPU-minutes."]}}